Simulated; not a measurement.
{"formula": "TlThSe2Cl", "space_group": "P2_1/m", "property": "electric field gradients and quadrupole couplings", "method": {"name": "r²SCAN+rVV10", "program": "dft", "known_error": "In our tests on 74 crystals, 83 quadrupole couplings of various elements lay typically 10% from the measured ones, and within 25% four times in five, though small ones can be far off."}, "notes": ["The gradients are for atoms at rest. Vzz is the tensor's principal value of largest size. A coupling is the size of eQVzz/h, for the isotope's tabulated quadrupole moment Q (Stone, IAEA, INDC(NDS)-0833, 2021). A site's number counts its element's sites in the structure's order.", "Spin–orbit coupling is left out, which can move the gradients at and beside Tl and Th. In our tests it moved some heavy elements' by next to nothing, and Bi's in Bi₂Se₃ by over half.", "We haven't compared a gradient at Tl and Th with measurement, so the known error doesn't cover it.", "The remaining notes are on the crystal's structure and ground state.", "Without spin–orbit coupling, the gap in r²SCAN+rVV10 of a halide of Tl or Pb is typically about 10% too narrow."], "structure": {"cell": {"a": 8.897, "b": 4.271, "c": 9.039, "beta": 105.77}, "sites": [["Tl", "2e", 0.1905, 0.25, 0.2411], ["Th", "2e", 0.6881, 0.25, 0.1711], ["Se", "2e", 0.1107, 0.25, 0.8663], ["Se", "2e", 0.5433, 0.25, 0.8333], ["Cl", "2e", 0.7776, 0.25, 0.4751]], "relaxed_in": "r²SCAN+rVV10", "starting_structure": "a calculated one from the Alexandria database"}, "values": {"sites": {"Tl": {"Vzz_1e21_V_per_m2": -2.78, "asymmetry": 0.63}, "Th": {"Vzz_1e21_V_per_m2": 11.9, "asymmetry": 0.17, "isotope": "229Th", "quadrupole_coupling_size_MHz": 893, "highest_NQR_line_MHz": 266}, "Se1": {"Vzz_1e21_V_per_m2": 2.51, "asymmetry": 0.37}, "Se2": {"Vzz_1e21_V_per_m2": -3.28, "asymmetry": 0.57}, "Cl": {"Vzz_1e21_V_per_m2": 2.77, "asymmetry": 0.36, "Vzz_axis": "towards a neighbouring Th", "isotope": "35Cl", "quadrupole_coupling_size_MHz": 5.46, "highest_NQR_line_MHz": 2.79}}}, "ground_state": {"method": "r²SCAN+rVV10", "program": "dft", "energy_above_hull_meV_per_atom": 59, "magnetic_order": "none"}, "notes_on_the_results": {"notes": ["By Löwdin's projections, Cl's p orbital along the axis of Vzz holds 1.71 electrons, and the two across it 1.83 each on average. These counts move charge from anions to cations, so they compare only between sites with like neighbours, and to about 0.03 electron. In our tests an imbalance of under 0.2 electron followed the gradient poorly."]}, "run_times": {"this_property": ["r²SCAN+rVV10 single point with electric field gradients (10 atoms, 120 k-points): 10 s on 16 vCPUs (Intel Xeon).", "r²SCAN+rVV10 single point (10 atoms, 120 k-points): 9 s on 16 vCPUs (Intel Xeon).", "Together these used 5.1 vCPU-minutes."]}}